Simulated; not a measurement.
{"formula": "Ca2Cu2SbP", "space_group": "P-6m2", "property": "Mössbauer parameters", "of": {"nucleus": "121Sb"}, "method": {"name": "r²SCAN", "program": "dft", "known_error": "In our tests its isomer shifts missed 16 measured ones by 0.5 mm/s on average, and its quadrupole couplings missed 83 measured ones of various elements, three of them Sb's, by 10% in the median."}, "notes": ["The parameters are for atoms at rest. Velocities are for the γ ray of 37.13 keV. The coupling is eQVzz, for the ground level's tabulated quadrupole moment Q of −543 mb (Stone, IAEA, INDC(NDS)-0833, 2021).", "The isomer shift is against InSb, from the density at the nucleus by a straight line that is fitted to the measured shifts of 16 sites. In our tests that line put InSb itself at +0.47 mm/s, and not at zero. How well it ranks similar crystals hasn't been tested.", "Spin–orbit coupling is left out, which can move the gradients at and beside Sb. In our tests it moved some heavy elements' by next to nothing, and Bi's in Bi₂Se₃ by over half."], "caution": "The crystal's structure or ground state is in some doubt; see the notes after the results.", "structure": {"cell": {"a": 4.243, "c": 8.061}, "sites": [["Ca", "2g", 0, 0, 0.2357], ["Cu", "1c", "1/3", "2/3", 0], ["Cu", "1f", "2/3", "1/3", 0.5], ["Sb", "1d", "1/3", "2/3", 0.5], ["P", "1e", "2/3", "1/3", 0]], "relaxed_in": "r²SCAN", "starting_structure": "a calculated one from the Open Quantum Materials Database"}, "values": {"sites": {"Sb": {"isomer_shift_mm_per_s": 2.31, "quadrupole_coupling_mm_per_s": -1.95, "Vzz_1e21_V_per_m2": 4.44, "asymmetry": 0, "Vzz_axis": "along c"}}}, "ground_state": {"method": "r²SCAN", "program": "dft", "energy_above_hull_meV_per_atom": 64, "magnetic_order": "none"}, "notes_on_the_results": {"notes": ["By Löwdin's projections, Sb's valence shell holds 1.55 s and 4.30 p electrons, of which the p orbital along the axis of Vzz holds 1.48 electrons, and the two across it 1.41 each on average. These counts move charge from anions to cations, so they compare only between sites with like neighbours, and to about 0.03 electron. In our tests an imbalance of under 0.2 electron followed the gradient poorly. In a few test crystals an s electron was worth about −19 mm/s of shift, and a p electron +1.", "The remaining notes are on the crystal's structure and ground state.", "The ground state's bands, in r²SCAN, touch or overlap only slightly, and that functional can close a real gap."]}, "run_times": {"this_property": ["r²SCAN single point with electric field gradients, 2 runs (6 atoms): 35 s (1,800 k-points) and 62 s (3,610 k-points) on 4 vCPUs (AMD EPYC).", "r²SCAN single point (6 atoms, 864 k-points): 29 s on 4 vCPUs (AMD EPYC).", "Together these used 8.4 vCPU-minutes."]}}